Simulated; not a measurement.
{"formula": "MnCr2S4", "space_group": "Fd-3m", "property": "vacancy", "of": {"defect": "S vacancy", "charge": 0}, "method": {"name": "r²SCAN supercell, relaxed in a fixed cell", "program": "dft", "known_error": "In 25 pure metals the vacancy's energy was 0.3 eV from the measured one on average and up to 1.1 eV off, and five vacancies other than O's in compounds with a gap were 0.2 to 1.1 eV too low; no alloy or metallic compound was checked, and of magnetic compounds only two oxides, whose O vacancies were 0.3 and 0.9 eV too high."}, "notes": ["It is in a ferrimagnetic supercell of 70 atoms that repeats every 10.1 Å.", "In the compound the chemical potential of S is at most its element's, and wherever it is lower, the vacancy costs less by as much.", "Only the neutral defect was calculated, though in a crystal with a gap a charged one may cost less.", "The remaining notes are on the crystal's structure and ground state.", "r²SCAN can choose the wrong magnetic order, or give one to a crystal that really has none."], "caution": "The crystal's structure or ground state is in some doubt; see the notes after the results.", "structure": {"origin_choice": 2, "cell": {"a": 10.104}, "sites": [["Mn", "8a", 0.125, 0.125, 0.125], ["Cr", "16d", 0.5, 0.5, 0.5], ["S", "32e", 0.2612, 0.2612, 0.2612]], "relaxed_in": "r²SCAN", "starting_structure": "a measured one from the Crystallography Open Database"}, "values": {"formation_energy_with_its_atom_put_in_its_element_eV": 3.87, "the_same_with_no_atom_moved_eV": 4.11, "element_as": "orthorhombic S₈ (space group Fddd)", "change_of_net_moment_muB": 2.0}, "ground_state": {"method": "r²SCAN", "program": "dft", "energy_above_hull_meV_per_atom": 0, "magnetic_order": "ferrimagnetic"}, "notes_on_the_results": {"notes": ["A magnetic order or a slight distortion makes its S atoms unlike, and this is the cheapest that was calculated.", "Relaxing moves the nearest atoms: 1 Mn by 0.39 Å outwards; 3 Cr by 0.13 Å outwards on average.", "The crystal's gap in r²SCAN is 1.45 eV, and the vacancy leaves 1.0 electrons in it, about 0.4 eV above the valence band, and 1.0 electrons in levels about 0.2 eV under the conduction band. Its empty levels lie down to about 0.1 eV under the conduction band, and further filled levels lie up to about 0.1 eV above the valence band. In so small a cell, the vacancy's energy can lie 0.5 eV from a lone one's.", "A learned potential (PET-OMat) gave DFT its first guesses. It also pushed the atoms around this vacancy to look for other minima, and the lowest that it reached in that way led DFT to the same energy as another starting structure. From the undistorted crystal, DFT reached the same energy. Also relaxed: another S, 0.03 eV higher (its largest move is Mn's 0.23 Å and its highest filled level lies about 1.3 eV above the valence band).", "The remaining notes are on the crystal's structure and ground state.", "Without a U, the gap in r²SCAN of a compound with moments on an open d shell can be several times too narrow."]}, "run_times": {"this_property": ["The learned potential PET-OMat, relaxations of a supercell with a vacancy (69 atoms, 2 defect positions): 42 s on 16 vCPUs (AMD EPYC).", "r²SCAN relaxation in a fixed cell, 6 runs (4 k-points, spin-polarised): from 36 s (70 atoms, 4 steps) to 70 s (69 atoms, 8 steps) on 16 vCPUs (AMD EPYC), summing to 5.8 min.", "r²SCAN single point, 10 runs (69 atoms, spin-polarised): from 25 s (4 k-points) to 2.9 min (3×3×3 k-mesh) on 16 vCPUs (AMD EPYC), summing to 9.2 min.", "r²SCAN single point, 2 runs (14 atoms, spin-polarised): 9 s (20 k-points) and 21 s (135 k-points) on 4 vCPUs (AMD EPYC).", "Together these used 4.2 vCPU-hours.", "Its runs, timed or not, include those on the perfect crystal, but not any shared ones behind its element's energy."]}}